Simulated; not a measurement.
{"formula": "MoSeS", "space_group": "P-3m1", "property": "point defect", "of": {"defect": "F on Se's site"}, "method": {"name": "r²SCAN+rVV10 supercell at one k-point, searched from several starting structures in PBEsol, corrected for its size, and set against HSE06's band edges", "program": "VASP 6.6.1, with our DFT code for the band edges and the permittivity, and pydefect 0.10.1 for the correction"}, "notes": ["Charges from +1 to −1 were calculated, in a supercell of 54 atoms whose images lie 9.7 Å apart. There, at one mean-value k-point, away from Γ, VASP relaxed eleven defect structures with PBEsol, and then, with r²SCAN+rVV10, the best at each charge that the defect held. A relaxation stops, often at its first step in the second functional, once it is predicted to gain under 4 meV more in the first or 8 meV in the second, and that gain is counted. One that runs out of steps may have up to 50 meV left. The size correction (after Kumagai and Oba) uses a static permittivity of 6.3 to 15.8 by axis.", "F₂ is taken as no richer than at 1000 K and 1 bar, and all else is at 0 K."], "caution": "Some of these results are doubtful; see the notes after them.", "values": {"host_band_gap_eV": 1.26, "stable_charges": [1, 0, -1], "transition_levels": [{"charges": "+1/0", "above_valence_band_eV": 0.46, "below_conduction_band_eV": 0.81}, {"charges": "0/-1", "above_valence_band_eV": 1.24, "below_conduction_band_eV": 0.03}], "formation_energy_with_fermi_level_at_valence_band_top_eV": {"+1": 0.89, "0": 1.35, "-1": 2.58}, "formation_energy_with_fermi_level_in_mid_gap_eV": 1.35, "growth_for_these_energies": {"favours_the_defect": "most", "chemical_potentials_from_elements_at_0_K_eV": {"F": -3.47, "Se": -1.13}, "in_equilibrium_with": ["the phases into which the crystal would decompose, in its place", "elemental Mo", "solid MoS₂ from the Materials Project", "solid Mo₃Se₄S₂ from our own calculations", "solid MoF₃ from the Materials Project"]}, "unpaired_electrons": {"+1": 0, "0": 1, "-1": 0}, "capture_of_a_carrier": {"charge_before": 1, "captures": "electron", "zero_phonon_line_eV": 0.81, "relaxation_energy_eV": 0.3, "mean_phonon_energy_meV": 25, "huang_rhys_factor": 11.7, "classical_barrier_to_nonradiative_capture_eV": 0.22, "emission_peak_if_radiative_eV": 0.51, "emission_width_at_300_K_eV": 0.3}}, "structure": {"cell": {"a": 3.238, "c": 12.775}, "sites": [["Mo", "2d", "1/3", "2/3", 0.2401], ["Se", "2d", "1/3", "2/3", 0.6276], ["S", "2d", "1/3", "2/3", 0.8791]], "relaxed_in": "r²SCAN+rVV10", "starting_structure": "a calculated one from the Open Quantum Materials Database"}, "ground_state": {"method": "r²SCAN+rVV10", "program": "our DFT code", "energy_above_hull_meV_per_atom": 10, "magnetic_order": "none"}, "notes_on_the_results": {"notes": ["Aligned by the mean electrostatic potential, HSE06's valence-band top lies 0.25 eV below r²SCAN+rVV10's, and its conduction-band bottom 0.18 eV above r²SCAN+rVV10's, whose gap is 0.83 eV with the supercell's settings. Unless it is said below, a deep level stays put while those edges move, so its depth changes by that edge's shift.", "At a charge of +1, it has 3 Mo at 2.21 Å, where Se had 3 Mo at 2.52 Å, and lies 0.5 Å off the site. At a charge of 0, with one unpaired electron and 75% of the atoms' spin on one Mo, it has 3 Mo at 2.15 to 2.67 Å, where Se had 3 Mo at 2.52 Å, and lies 0.5 Å off the site. At a charge of −1, it has 2 Mo at 2.16 Å, where Se had 3 Mo at 2.52 Å (of which 1 Mo is now 2.89 Å away), and lies 0.5 Å off the site.", "These energies put the crystal 10 meV per atom above its competing phases of other formulas, which is within the functional's error, so it is taken as level with them, which narrows the chemical potentials' range or fixes them.", "At a charge of +1 the defect can capture an electron from the conduction-band bottom, which frees 0.81 eV. The atoms then move, by 2.3 amu^½ Å in mass-weighted distance, and give 0.30 eV to phonons, so the emission peaks at 0.51 eV. By the forces that set off that motion, the phonons' mean energy is 25 meV, and so the Huang–Rhys factor is 12. That makes the band 0.20 eV wide at half its height in the cold, and 0.30 eV at 300 K. The two states' parabolas cross 0.22 eV up, which is the classical barrier to capture without light. Any error in HSE06's gap passes into these energies. Stiff modes rule the phonons' mean energy, so the Huang–Rhys factor is a lower bound. In our tests in GaN, this method's emission peaks were 0.15 to 0.9 eV too low.", "The level (0/−1) lies inside r²SCAN's own conduction band, and would leave the gap if it moved with that edge to HSE06's. The level (0/−1) lies so near the conduction-band bottom that the charge −1 may not be stable. Only the nearest neighbours are listed, so longer bonds may be left out.", "The remaining notes are on the crystal's structure and ground state.", "At its size, the gap in r²SCAN+rVV10 is typically 20 to 40% too narrow, by our tests, and can be under half the real one."], "on_the_method": {"known_error": "Twenty donors' levels were 0.15 eV from measured ones on average, but the seven deeper than 0.1 eV were 0.4 off and the worst 1.4; formation energies were 0.5 eV off for Schottky and Frenkel pairs, nearly all in halides, and a like calculation of neutral oxygen vacancies was 0.8 eV off."}}, "run_times": {"this_property": ["Our DFT code, r²SCAN single point, 2 runs (6 atoms): 5 s (98 k-points) and 9 s (432 k-points) on 4 vCPUs.", "Our DFT code, r²SCAN single point with band energies, 3 runs (6 atoms, 225 k-points): from 5 s (bands at 21 k-points) to 13 s (bands at 179 k-points) on 4 vCPUs (AMD EPYC), summing to 26 s.", "Our DFT code, HSE06 single point with band energies (6 atoms, 225 k-points, bands at 1 k-point): 59 s on 16 vCPUs (AMD EPYC).", "Our DFT code, HSE06 single point (6 atoms, 225 k-points): 38 s on 16 vCPUs (AMD EPYC).", "Our DFT code, r²SCAN single point with band energies (6 atoms, 225 k-points, bands at 4 k-points): 6 s on 4 vCPUs (AMD EPYC).", "Our DFT code, r²SCAN DFPT Γ-point phonons, permittivity and Born charges with their ground state (6 atoms, 225 k-points, further k-points of its own for the field's response): 25 s on 16 vCPUs (AMD EPYC).", "pydefect, finite-size charge corrections, 11 runs: 2 s each on 4 vCPUs (Intel Xeon), summing to 22 s.", "Its runs, timed or not, include those on the perfect crystal, and any on an element, but not those behind its hull of competing phases."]}}